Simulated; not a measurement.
{"formula": "La3IrIn2", "space_group": "Cmmm", "property": "optical response and colour of a metal", "method": {"name": "r²SCAN", "program": "dft", "known_error": "In our tests on 21 metals, its reflectance near 633 nm missed the measured one by 4 percentage points in the median, but by 19 to 28 in copper, TiN and AuAl₂, and in an earlier test by 38 in VN."}, "notes": ["The spectrum is that of independent particles, without local fields or spin–orbit coupling. The free electrons' damping isn't calculated, but taken as 0.1 eV. The transitions between bands are smeared by 0.1 eV, and their lifetimes, which would smooth peaks and dips, are left out.", "A reflectance is a flat surface's at normal incidence, and the colour is that of its mirror reflection in daylight. They and ε are means over polarisations. The film is free-standing and has that mean ε, and the sunlight is AM1.5G. The sphere is far smaller than the wavelength, and a value for a range is a mean over photon energy.", "r²SCAN misplaces the f levels of La, so the transitions from or to them are unreliable.", "The lowest plasmon is taken as the first energy at which ε₁ rises through zero with an ε₂ under 2, or under 5 if that zero is sharp. The strongest peak of energy loss can lie far higher. Over 8 eV ε₁ often grazes zero, so the plasmon can be many eV wide, and another zero could have counted. Its energy hasn't been tested against measurement."], "structure": {"cell": {"a": 5.402, "b": 17.233, "c": 3.963}, "sites": [["La", "2a", 0, 0, 0], ["La", "4j", 0, 0.3704, 0.5], ["Ir", "2b", 0.5, 0, 0], ["In", "4i", 0, 0.1987, 0]], "relaxed_in": "r²SCAN", "starting_structure": "a calculated one from the Alexandria database"}, "values": {"unscreened_plasma_energy_of_free_electrons_eV": 3.52, "least_unscreened_plasma_energy_over_polarisations_eV": 2.44, "polarisation_of_plasmon_and_onset": "along c", "lowest_plasmon_eV": 10.08, "interband_onset_eV": null, "reflectance_percent": {"450 nm": 53, "550 nm": 56, "633 nm": 59, "650 nm": 58}, "permittivity_at_633_nm": {"ε1": -2.3, "ε2": 22}, "interband_ε2": {"0.5 eV": 55, "0.75 eV": 36, "1 eV": 31, "1.25 eV": 25, "1.5 eV": 24, "2 eV": 22, "3 eV": 11, "5 eV": 7.4}, "plasmonic_quality_−ε1/ε2_at_633_nm": 0.1, "colour_CIELAB": {"L*": 80, "a*": 2, "b*": 4, "C*": 5}, "sunlight_absorbed_by_an_opaque_piece_percent": 41, "daylight_through_a_10_nm_film_percent": 25, "width_of_hyperbolic_range_eV": 0.0, "absorption_of_a_small_sphere_in_water_um2_per_um3": {"400 to 700 nm": 19, "700 to 1350 nm": 5.2}, "mean_interband_ε2_from_800_to_2500_nm": 32}, "ground_state": {"method": "r²SCAN", "program": "dft", "energy_above_hull_meV_per_atom": 97, "magnetic_order": "none"}, "notes_on_the_results": {"notes": ["The free electrons' plasma energy is 3.52 eV (2.9 along a, 2.4 along b and 4.8 along c). The plasmon is given for light polarised along c, where the crystal conducts best. With the transitions between bands, the lowest plasmon lies at 10.08 eV, where that polarisation's ε₁ rises through zero and ε₂, with the free electrons' part, is 0.93.", "For light polarised along c, the ε₂ of the transitions between bands is already over 1 at 0.3 eV, the lowest energy that is looked at, so no onset is given. A clear window, in which it stays under 1 just above the plasmon, is looked for only where the plasmon lies under 5 eV.", "At 633 nm, by axis, ε is 4.1 + 32i along a, −3.0 + 18i along b and −8.0 + 16i along c. Depending on the polarisation, it reflects 59% along a, 56% along b and 62% along c, a contrast of 6 points.", "The absorption of a small sphere of it in water has no strong, clear peak between 0.5 and 5 eV, but rises to 73 μm² per μm³ by 5 eV. The sphere's plasmon needs ε₁ near −3.5 and a small ε₂.", "From 0.31 eV to 2.07 eV, ε₁ is negative for one polarisation and positive for another, and that is the widest of several such stretches. But to count as hyperbolic it has to be larger in size than ε₂ in both, and no such range is 0.05 eV wide. Within that stretch it comes nearest at 1.28 eV, where ε is 16 + 27i along a, −5.1 + 30i along b and −13 + 20i along c."]}, "run_times": {"this_property": ["r²SCAN single point with independent-particle optics (6 atoms, 336 k-points, 168-point k-mesh for the optics, 132 bands, k·p interpolation between the k-points): 76 s on 4 vCPUs (AMD EPYC)."]}}